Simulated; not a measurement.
{"formula": "ZnSnP2", "space_group": "P-4m2", "property": "Raman spectrum", "method": {"name": "harmonic modes at Γ, from force constants, Born charges and Raman tensors by perturbation theory in r²SCAN, with Placzek's formula for a powder's areas at 532 nm and 300 K, off resonance", "program": "The DFT code, with our own scripts for the modes, their symmetries and their areas", "known_error": "In our tests on 40 insulators, half of 110 measured Raman lines were met within 1.4%, and nine in ten within 7%; the line of largest area was the one that is measured strongest in 8 of 10 crystals (whose spectra we took from memory), and no efficiency was set against a measured one."}, "notes": ["Strongest means of largest area. Widths aren't calculated, and a narrow line may stand taller.", "Only a few kinds of bond are examined in naming a mode's motion, so it may also stretch others.", "Stability away from Γ wasn't calculated.", "The values leave out spin–orbit coupling."], "caution": "Some of these results are doubtful; see the notes after them.", "structure": {"cell": {"a": 4.004, "c": 5.634}, "sites": [["Zn", "1a", 0, 0, 0], ["Sn", "1c", 0.5, 0.5, 0.5], ["P", "2g", 0, 0.5, 0.2269]], "relaxed_in": "r²SCAN", "starting_structure": "a calculated one from the Alexandria database"}, "values": {"lines_allowed_by_symmetry": 6, "strongest_line_cm-1": 336, "strongest_line_percent_of_area": 46, "strongest_line_efficiency_1e-9_per_cm_per_sr": 9000, "total_efficiency_1e-9_per_cm_per_sr": 20000, "lines": [{"frequency_cm-1": 85, "symmetry": "E", "area_percent_of_strongest": 31, "kinetic_energy_and_motion": "Zn 48%, Sn 34%, P 18%"}, {"frequency_cm-1": 194, "symmetry": "B2", "area_percent_of_strongest": 3, "kinetic_energy_and_motion": "Zn 71%, Sn 28%"}, {"frequency_cm-1": 313, "symmetry": "E", "area_percent_of_strongest": 4, "kinetic_energy_and_motion": "P 73%, Zn 25%; stretches Zn–P"}, {"frequency_cm-1": 325, "symmetry": "B2", "area_percent_of_strongest": 14, "kinetic_energy_and_motion": "P 73%, Sn 24%; stretches Sn–P"}, {"frequency_cm-1": 329, "symmetry": "E", "area_percent_of_strongest": 64, "kinetic_energy_and_motion": "P 85%; stretches Sn–P"}, {"frequency_cm-1": 336, "symmetry": "A1", "area_percent_of_strongest": 100, "kinetic_energy_and_motion": "P 100%; stretches Sn–P and Zn–P"}], "optical_modes_by_where_symmetry_allows_them": {"Raman": "A1", "Raman and infrared": "2B2 + 3E"}, "mean_electronic_permittivity": 10.66}, "measured": ["Measured on ZnSnP2 (disordered zincblende, F-43m): electronic permittivity 8.3 (300 K).", "Measured on ZnSnP2 (sphalerite, F-43m): electronic permittivity 8.3."], "ground_state": {"method": "r²SCAN", "program": "dft", "energy_above_hull_meV_per_atom": 0, "magnetic_order": "none"}, "notes_on_the_results": {"notes": ["In the vibration at 336 cm⁻¹, with the largest move of an atom taken as 0.1 Å, the first-order changes of length include +0.05 Å for Zn–P (2.38 Å long) and −0.06 Å for Sn–P (2.52 Å long).", "With a least direct gap of only 0.93 eV in r²SCAN, the Raman strengths are rough, and in our test a gap of 1.2 eV gave ZnO the wrong strongest line. They grow fast as a gap narrows, so any error in the gap shows in them, and a laser of 2.33 eV that is near the real gap, or above it, gives other strengths, by resonance.", "Polar modes are given at their transverse frequencies, with only the Raman area that is scattered within about 15 cm⁻¹ of those. Their longitudinal and oblique waves scatter at other frequencies, up to 352 cm⁻¹, and are left out of the lines, the total and the shares.", "The remaining notes are on the crystal's structure and ground state.", "At its size, the gap in r²SCAN is typically 20 to 40% too narrow, by our tests, and can be under half the real one."]}, "run_times": {"this_property": ["r²SCAN DFPT Γ-point phonons, permittivity and Born charges with their ground state (4 atoms, 256 k-points, further k-points of its own for the field's response): 64 s on 4 vCPUs (AMD EPYC).", "r²SCAN DFPT Raman tensors and χ⁽²⁾ with their ground state (4 atoms, 144 k-points, 2,475-point k-mesh for the density and further k-points of its own for the field's response): 2.2 min on 16 vCPUs (AMD EPYC).", "Together these used 40 vCPU-minutes."]}}